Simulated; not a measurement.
{"material": "amorphous Hf₂Si₂O₅N₂", "defect": "Y in place of Hf", "method": "These results are calculated by density functional theory, in the hybrid HSE06 unless a key names another functional. The film is modelled by 6 periodic cells, with no surface, which were chosen from 12 for a low energy, a wide gap and few dangling bonds. First the learned potential PET-MAD-S 1.6 quenched them from the melt at about 70 K/ps, with springs to keep hot anions from pairing. r²SCAN then aged each by keeping whichever of over 100 local disturbances lowered it, and r²SCAN+rVV10 relaxed it to zero stress. Plain r²SCAN then relaxed its atoms once more. Each site is a random Hf atom of a cell. The film only relaxes about the defect, and isn't melted or annealed with it, so an impurity that was there during growth may be bonded otherwise. Our plane-wave PAW DFT code relaxed each charge at fixed volume and spin, first in r²SCAN (500 eV) from distorted starts and from the neighbouring charges' structures, and then in HSE06 (450 eV) from the best of those, at Γ. Spin–orbit coupling and zero-point motion are left out. Charged cells have Kumagai and Oba's correction, and vertical levels that of Gake et al., both in our own code, with the film's dielectric constants from perturbation theory in r²SCAN, at Γ in one to three of its cells.", "known_error": "In our tests, mostly on vacancies, H and main-group guests in oxides and nitrides, a site's thermodynamic level in HSE06 moved by 0.05 eV in VASP at the same structures (root mean square), by 0.2 in a cell four times as large, and by 0.2 with 60% more starts, which moved a mean of six sites by 0.1. Most hardly moved, and a few by 1 eV or more. Those starts moved HSE06's vertical levels by 0.4 eV, and formation energies in both HSE06 and r²SCAN by 0.2, apart from two sites in Si₃N₄. Where we compared them, HSE06's gaps of such cells lay from about 1.5 eV under measured ones (SiO₂ and AlN) to about 1 over (Nb₂O₅), so whether a level near an edge is in a real film's gap isn't settled.", "check_against_measurements": "We found no measured level of an identified defect in an amorphous nitride. In HSE06, eleven vertical levels in amorphous oxides were 0.9 eV from measured absorption, photoemission and detrapping energies (root mean square), which misses our bar of 0.6, though an absorption also has the attraction that these leave out. The error in a change was 1.2 eV, against 2.1 for predicting none. HSE06's thermodynamic levels in two silicate glasses failed against redox potentials in melts: under 80% of pairs were in order, and changes were worse than predicting none. A melt compensates each charge and these cells don't, and the errors follow the defect's charge, by about 1 eV for each unit.", "definitions": "A level is the Fermi level at which two relaxed charges are equal in energy, whatever barrier lies between them. A vertical level keeps the atoms of its first charge, and has no attraction between electron and hole. Each method's edges are its own highest filled and lowest empty levels of the same cell with nothing added. They can be tail states, and they and the film's own traps can lie on the miscoordinated atoms that a fast quench leaves. U is the level at which a charge gains an electron less that at which it loses one. It is given only at sites where every carrier is on or beside the defect, and the spin on the Y changes in both steps with no bond between anions made or broken, so its mean needn't be the difference of the mean levels. A carrier counts as spread if under about half of it lies in a sphere of 15 atoms' volume. So small a cell can't hold a shallow, hydrogen-like state. A state with no unpaired electron is spin-restricted. Each method has its own state of each charge, which is the lowest that it found, except that one with a spread carrier has to be 0.7 eV lower to count, and one with a carrier trapped elsewhere 0.5 eV. Charges that weren't tried can be lower, as the film itself can trap further carriers. A bond is any contact within 0.45 Å of the covalent radii's sum that no third atom bridges at over 80°. Formation energies have the Fermi level at the method's own valence edge, and exchange atoms with hcp Y and hcp Hf. They leave out what the glass itself gained, where undoing the defect shows a gain. If the Y held all the change, its formal valence would be the charge plus 4.", "charges_tried": ["0", "−1"], "sites": 6, "levels": [{"charges": "0/−1", "above_valence_edge_in_hse06_ev": {"mean": 0.8, "standard_deviation": 0.23, "sites": 6}, "below_conduction_edge_in_hse06_ev": {"mean": 3.58, "standard_deviation": 0.29, "sites": 6}, "above_valence_edge_by_site_in_hse06_ev": [0.59, 0.56, 1.11, 0.94, 0.97, 0.64], "above_valence_edge_where_all_carriers_are_on_or_beside_the_defect_in_hse06_ev": {"mean": 0.74, "standard_deviation": 0.2, "sites": 5}, "above_valence_edge_in_r2scan_ev": {"mean": 0.27, "standard_deviation": 0.2, "sites": 6}, "notes_on_hse06": ["At 5 of the 6 sites the spin changes on the atoms beside the Y, and hardly on the Y itself.", "At 1 of the 6 sites a carrier lies mainly on the film's atoms beyond the defect's first neighbours at charge 0, in a trap that the film has anyway or that the defect made."]}], "vertical_levels": [{"from_charge": "0", "to_charge": "−1", "above_valence_edge_in_hse06_ev": {"mean": 1.99, "standard_deviation": 0.2, "sites": 5}, "below_conduction_edge_in_hse06_ev": {"mean": 2.41, "standard_deviation": 0.27, "sites": 5}, "above_valence_edge_by_site_in_hse06_ev": [1.85, 2.01, null, 2.16, 2.19, 1.74], "notes_on_hse06": ["At 1 of the 6 sites there is no value, as a carrier lay away from the defect, the orbital nearest the gap wasn't the defect's, the changed state wasn't found on it, or a calculation failed. The mean leaves such sites out."]}], "states_in_hse06": [{"charge": "0", "sites_by_where_its_carriers_lie": {"on or beside the defect": 5, "some trapped elsewhere in the film": 1}, "sites_where_it_is_the_lowest_of_the_charges_tried_somewhere_in_the_gap": 6, "sites_by_unpaired_electrons": {"1": 6}, "sites_by_element_with_most_spin": {"N": 6}, "the_guests_spin_and_bonds_are_of": "the 5 of these sites with no carrier elsewhere", "spin_on_the_added_Y_where_the_state_has_unpaired_electrons": {"mean": 0.0, "standard_deviation": 0.01, "sites": 5}, "bonds_of_the_added_Y": {"O": {"mean_number": 4.8, "mean_length_angstrom": 2.31}, "N": {"mean_number": 1.6, "mean_length_angstrom": 2.39}}, "formation_energy_in_r2scan_ev": {"mean": 1.3, "standard_deviation": 0.35, "sites": 6}}, {"charge": "−1", "sites_where_it_is_the_lowest_of_the_charges_tried_somewhere_in_the_gap": 6, "sites_by_unpaired_electrons": {"0": 6}, "bonds_of_the_added_Y": {"O": {"mean_number": 5.0, "mean_length_angstrom": 2.34}, "N": {"mean_number": 1.5, "mean_length_angstrom": 2.36}}, "formation_energy_in_r2scan_ev": {"mean": 1.57, "standard_deviation": 0.17, "sites": 6}}], "film": {"cells": 6, "atoms_in_a_cell": {"Hf": 20, "N": 20, "O": 50, "Si": 20}, "atoms_of_all_its_cells_by_number_of_bonds_in_r2scan": {"Hf": {"4": 2, "5": 24, "6": 61, "7": 29, "8": 3, "9": 1}, "N": {"3": 69, "4": 50, "5": 1}, "O": {"2": 114, "3": 172, "4": 14}, "Si": {"4": 116, "5": 4}}, "density_in_r2scan_rvv10_g_per_cm3": 6.23, "static_dielectric_constant_in_r2scan": 11.96, "electronic_dielectric_constant_in_r2scan": 3.82, "gap_in_hse06_ev": 4.39, "gap_in_r2scan_ev": 3.43, "cells_found_to_trap_one_hole_stably_with_nothing_added_in_hse06": "6 of 6", "level_of_that_hole_above_valence_edge_in_hse06_ev": {"mean": 0.72, "standard_deviation": 0.17, "sites": 6}, "cells_found_to_trap_one_electron_stably_with_nothing_added_in_hse06": "6 of 6", "level_of_that_electron_above_valence_edge_in_hse06_ev": {"mean": 3.81, "standard_deviation": 0.25, "sites": 6}}, "run_times": ["a batch of r²SCAN relaxations in our DFT code, 48 runs (110 atoms): 11 to 615 s each on 16 vCPUs (AMD EPYC).", "a batch of HSE06 relaxations in our DFT code, 24 runs (110 atoms): 46 to 1,112 s each on 16 vCPUs (AMD EPYC, Intel Xeon).", "a batch of HSE06 single points in our DFT code, 5 runs (110 atoms): 38 to 182 s each on 16 vCPUs (AMD EPYC)."]}